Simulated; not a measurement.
{"formula": "Ba2MnHfTe5", "space_group": "Cmc2_1", "property": "refractive index and optical absorption", "method": {"name": "r²SCAN+rVV10 by independent particles, moved to HSE06's gap, without excitons, local fields, phonons or spin–orbit coupling", "program": "dft", "known_error": "We have no test on magnets, and in our tests on 54 other crystals with direct gaps over 1.2 eV, it missed the refractive index measured below the gap by 3% on average."}, "notes": ["In a magnet one shift for all transitions is crude, and those within an ion's own shell, which colour many such crystals, are missing. If p, d or f levels of Te form a band edge, spin–orbit coupling mixes them, which can brighten a weak or forbidden transition, though not one that parity forbids, and can shrink the spread between polarisations.", "Spin–orbit coupling, which is left out, may change the gap and this spectrum.", "HSE06 can hold up moments and open a false gap in a compound that is really a metal, as many with one d electron or a mixed valence are.", "The onsets share the error of HSE06's gap. In our tests on eight chalcogenides of divalent manganese, HSE06 missed the measured gap by 0.3 eV on average, and was about 1 eV too narrow in the one oxide.", "The remaining notes are on the crystal's structure and ground state.", "Without a U, the gap in r²SCAN+rVV10 of a compound with moments on an open d shell can be several times too narrow.", "With spin–orbit coupling a gap in r²SCAN+rVV10 is usually too narrow, so it needn't be nearer the real one than the gap without.", "r²SCAN+rVV10 can choose the wrong magnetic order, or give one to a crystal that really has none."], "caution": "The crystal's structure or ground state is in some doubt; see the notes after the results.", "values": {"refractive_index_at_long_wavelengths": 2.93, "electronic_permittivity": 8.57, "refractive_index_at_589_nm": 3.51, "refractive_index_at_589_nm_by_polarisation": {"along a": 3.64, "along b": 3.63, "along c": 3.25}, "birefringence_at_long_wavelengths": 0.252, "birefringence_at_589_nm": 0.399, "abbe_number": null, "onset_of_direct_absorption_at_1_per_μm_eV": 1.17, "onset_above_band_gap_eV": 0.36, "onset_of_direct_absorption_at_10_per_μm_eV": 2.1, "direct_absorption_at_589_nm_per_μm": 10, "efficiency_of_an_ideal_solar_cell_0.5_μm_thick_by_direct_absorption_percent": 19.6}, "structure": {"cell": {"a": 4.433, "b": 19.961, "c": 13.895}, "sites": [["Ba", "4a", 0, 0.1248, 0], ["Ba", "4a", 0, 0.1145, 0.3745], ["Mn", "4a", 0, 0.433, 0.1248], ["Hf", "4a", 0, 0.2045, 0.7059], ["Te", "4a", 0, 0.06, 0.735], ["Te", "4a", 0, 0.3018, 0.0601], ["Te", "4a", 0, 0.2879, 0.3434], ["Te", "4a", 0, 0.3469, 0.6902], ["Te", "4a", 0, 0.4998, 0.9605]], "relaxed_in": "r²SCAN+rVV10", "starting_structure": "a calculated one from the Alexandria database"}, "ground_state": {"method": "r²SCAN+rVV10", "program": "dft", "energy_above_hull_meV_per_atom": 38, "magnetic_order": "antiferromagnetic"}, "notes_on_the_results": {"notes": ["Every transition is moved up by 0.34 eV, which makes the least direct gap 0.90 eV, as in HSE06. The band gap in HSE06 is 0.80 eV, and without phonons nothing is absorbed between the two.", "The transition across r²SCAN+rVV10's least direct gap is weak: its Kane energy 2|p|²/m is 0.01 eV, as a mean over polarisations (0.00 along a, 0.04 along b and 0.00 along c). The first transition at that point whose mean Kane energy is 1 eV or more lies 0.91 eV higher.", "Some polarisation reaches 1 per μm at 1.14 eV, and at 1.69 eV all of them do, a spread of 0.55 eV. By axis, it is first reached at 1.14 eV along a, 1.69 eV along b and 1.48 eV along c.", "Up to 8 eV, the mean ε₂, smoothed by 0.1 eV, has peaks of 1.1 at 1.3 eV, 8.2 at 3.0 eV and 9.7 at 5.6 eV.", "Light of 589 nm lies above the direct gap, so the index there is the real part of a complex one, which we haven't tested and which can change fast with the wavelength. The mean index doesn't rise from 656 nm to 486, where it is 3.40 and 3.22, so it has no Abbe number.", "Sunlight (AM1.5G) offers 54.3 mA/cm² above the band gap of 0.80 eV, of which a film 500 nm thick on a mirror, with no reflection at its front, absorbs 41.6 by direct transitions. With only the radiative loss of a perfect absorber with that gap, a film's efficiency would be 19.6%.", "The remaining notes are on the crystal's structure and ground state.", "The crystal's relaxation moved far from the starting structure.", "The ground state's band edges weren't searched for again with spin–orbit coupling, so its gap with that may be too wide."]}, "run_times": {"this_property": ["HSE06 single point with band energies, 2 runs (36 atoms, 4 k-points, bands at 1 k-point, spin-polarised): 84 to 89 s each on 32 vCPUs (Intel Xeon).", "PBEsol+U single point, 2 runs (36 atoms, 4 k-points, spin-polarised): 50 to 76 s each on 4 vCPUs (Intel Xeon).", "PBEsol+U search for the lowest filling of the orbitals (36 atoms, 4 k-points, spin-polarised, light settings): 2.1 min on 4 vCPUs (Intel Xeon).", "r²SCAN+rVV10 single point with independent-particle optics (36 atoms, 40 k-points, 571 bands, k·p interpolation between the k-points, spin-polarised): 20 min on 16 vCPUs (Intel Xeon).", "r²SCAN+rVV10 single point with independent-particle optics (36 atoms, 40 k-points, 1 k-point for the optics, 139 empty bands, spin-polarised): 17 min on 16 vCPUs (Intel Xeon).", "Together these used 12 vCPU-hours."]}}